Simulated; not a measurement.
{"step": "(Cp)* → cyclo[CCHCHCHCH]* + H*", "abbreviations": {"Cp": "cyclopentadienyl, C5H5"}, "face": "tetragonal MoSi₂(110)", "about": "Part of a network of reactions for the thermal atomic layer deposition of MoSi2 on itself. The slab was cut from the crystal at rev-vdW-DF2's lattice (a = 3.215, c = 7.867 Å), and is 6.8 Å thick, with its lowest 50% of atoms held and Mo and Si outermost. In rev-vdW-DF2 its surface energy is 8% above that of the lowest face that was tried, (112), at chemical potentials midway between those of the film's equilibria with its two neighbouring solids. In rev-vdW-DF2's tests of this slab with Cl, CO and an adatom, a finer k-mesh than the energies' moved an energy of adsorption by up to 0.005 eV (0.2%), a wider cell (where the site was the same) by 0.007 eV (0.3%), and more held layers by 0.04 eV (2.1%), where the percentages are of those energies' mean size. The film is taken to be this form of the crystal, though it may grow in another, or be amorphous.", "method": "Plane-wave PAW DFT in our DFT code. rev-vdW-DF2 made the structures and vibrations, from starts that learned potentials proposed, and r²SCAN+rVV10, optB88-vdW and RPBE are single points on those structures. optB88-vdW is close kin to rev-vdW-DF2, so their agreement shows little, and RPBE has no dispersion, so it binds large fragments too weakly. A star marks what is adsorbed. Each fragment is alone in its cell on a clean face, where a film that grows is crowded and rough. Energies are electronic, with no zero-point energy unless they say so. The slab is Mo28Si56, with its lowest 42 atoms held, in a cell of 1.25 nm² by 25 Å, with a dipole correction. Its k-mesh is 2×2 shifted for structures and 3×3 for energies, which are extrapolated from a Gaussian smearing of 0.2 eV. Each energy had a search for lower electronic states. rev-vdW-DF2's also tested for a magnet, and the other methods have spin only where it found one. Wavenumbers are with the slab held still, so by the reduced mass the stretch of a bond to one of its atoms is too low, by up to about half where that atom is much the lighter. Reactants and products are each at their lowest found, and apart, from runs that aren't among those timed here. Atoms count as bonded within 1.22 times the sum of their covalent radii plus 0.1 Å, and hollows of different stacking aren't told apart.", "search": "The learned potential PET-MAD began 18 scans and 40 guesses with the bonds half made, and refined the lowest, which it also tried at 24 other places. Another learned potential climbed from 32 copies of the lowest tops. DFT tried 2 of the lowest paths, and a lower one may exist. Moves between sites and conformers are taken to be faster than the step. One calculator jumped between all these structures, which is the likely cause of any warning on its trajectory's energy.", "known_errors": ["Against 15 barriers of small molecules on Ru, Rh, Ir and NiAl, derived from measurements (three are those of functionals that match molecular beams, one of them RPBE), the mean absolute error was 0.41 eV (46% of the mean size) in rev-vdW-DF2, 0.50 (55%) in r²SCAN+rVV10, 0.35 (39%) in optB88-vdW and 0.16 (18%) in RPBE. On average rev-vdW-DF2 put the 7 from the gas 0.56 eV (77%) too low, the 5 splittings on the surface 0.29 eV (31%) too low and the 3 recombinations 0.28 eV (22%) too high. In rev-vdW-DF2, 29 differences between them of over 0.2 eV (0.87 on average) were 58% off, and 86% had the right sign. So rev-vdW-DF2 missed our pass mark (0.2 eV and 25%, with differences under 50% off and 85% right in sign). RPBE met it. Trends between faces are barely tested. No measured case had a halogen, a precursor or a large ligand, or was on Mo or a silicide.", "A random 162 steps were searched again on PET-MAD alone, about three times as hard and from another seed. In rev-vdW-DF2 its top was over 0.1 eV lower (about 14% of a typical barrier) in 24, and that much higher in 11. Only 10 of the lower ones were converged saddles that lead to the products, and those were at most 0.5 eV lower.", "As a test of the program alone, VASP made r²SCAN+rVV10 single points on the same structures for 1099 steps of smaller fragments without spin. Its barriers differed from our DFT code's by a mean 0.004 eV (0.6% of their mean size), and by at most 0.03."], "outcome": "The top is a saddle that was converged on DFT's forces, with a negative curvature along its mode. DFT relaxations from its two sides gave the structures before and after it. Those could stop at 0.05 eV/Å, so either may be a shelf and no true minimum.", "top_above_the_reactants_eV": {"rev-vdW-DF2": 0.89, "r²SCAN+rVV10": 0.97, "optB88-vdW": 0.95, "RPBE": 0.93, "range": "0.08 eV, 9% of their mean size (0.08 eV without RPBE)"}, "reaction_energy_eV": {"rev-vdW-DF2": -0.03, "r²SCAN+rVV10": -0.01, "optB88-vdW": -0.03, "RPBE": 0.02, "range": "0.05 eV, of values near zero (0.02 eV without RPBE)", "signs": "too near zero to tell"}, "rates": {"about": "By transition-state theory, at kT/h over the highest in free energy of the top and the two sides, with no tunnelling, diffusion or count of equivalent paths. Where two fragments meet, a constant is per site, and is to be multiplied by both coverages. The adsorbate's atoms vibrate harmonically on a rigid slab, with imaginary modes and those under 50 cm⁻¹ raised to that, which understates the entropy of what is loosely bound.", "°C": [200, 300, 400], "forward": {"rev-vdW-DF2_zero_point_change_to_the_top_eV": -0.22, "rev-vdW-DF2_prefactor_over_the_top_at_300_°C_per_s": "4.4e+13", "log10_rate_constant_per_s": {"rev-vdW-DF2": [6.3, 7.7, 8.7], "r²SCAN+rVV10": [5.5, 7.0, 8.1], "optB88-vdW": [5.7, 7.2, 8.3], "RPBE": [5.9, 7.4, 8.4], "range": [0.8, 0.7, 0.6], "range_without_RPBE": [0.8, 0.7, 0.6]}}, "backward": {"rev-vdW-DF2_zero_point_change_to_the_top_eV": -0.1, "rev-vdW-DF2_prefactor_over_the_top_at_300_°C_per_s": "1.6e+13", "log10_rate_constant_per_s": {"rev-vdW-DF2": [4.4, 6.0, 7.1], "r²SCAN+rVV10": [3.8, 5.5, 6.7], "optB88-vdW": [3.8, 5.5, 6.7], "RPBE": [4.5, 6.1, 7.2], "range": [0.7, 0.6, 0.5], "range_without_RPBE": [0.6, 0.5, 0.4]}}}, "in_rev-vdW-DF2": {"apart": {"(Cp)*": "C to 1 Mo (×3); C to 1 Si (×2)", "cyclo[CCHCHCHCH]*": "C to 1 Mo and 1 Si; C to 1 Mo (×4)", "H*": "H to 1 Mo"}, "along_the_path": {"before": {"eV_against_the_top_on_the_structures_mesh": -0.68, "parting_C3–H4_Å": 1.13, "bonded": "C to 1 Mo and 1 Si (×2); C to 1 Mo"}, "top": {"eV_against_the_top_on_the_structures_mesh": 0.0, "parting_C3–H4_Å": 1.75, "bonded": "C to 1 Mo and 1 Si (×2); H to 1 Mo; C to 1 Mo"}, "after": {"eV_against_the_top_on_the_structures_mesh": -0.24, "parting_C3–H4_Å": 2.69, "bonded": "C to 1 Mo and 1 Si (×2); H to 1 Mo; C to 1 Mo"}}, "at_the_top": {"bonds_to_the_slab_Å": {"C1–Si(s)": [2.1], "C1–Mo(s)": [2.42], "C3–Si(s)": [1.98], "C3–Mo(s)": [2.33], "H4–Mo(s)": [1.78], "C9–Mo(s)": [2.46]}, "own_bonds_Å": {"C1–C3": 1.5, "C3–C5": 1.45, "C5–C7": 1.4, "C1–C9": 1.48, "C7–C9": 1.43}, "bader_charge_e": -1.4, "bader_charges_e": {"C1": -0.49, "C3": -0.67, "C5": -0.07, "C7": -0.03, "C9": -0.17}, "work_function_eV": {"clean": 4.45, "with_it": 4.26}, "d_band_centre_of_the_bonded_atoms_when_clean_eV": -0.11, "largest_move_of_a_slab_atom_Å": 0.21, "wavenumbers_cm-1": "830i 115 143 198 217 274 368 383 536 566 685 741 765 801 848 875 945 981 1037 1064 1116 1163 1261 1351 1376 1636 2776 3078 3095 3118", "structure_Å": "C1 0.00 0.00 1.67; H2 1.03 0.03 2.10; C3 -0.76 1.29 1.55; H4 0.30 2.68 1.74; C5 -1.90 1.15 2.44; H6 -2.64 1.92 2.63; C7 -1.97 -0.17 2.89; H8 -2.77 -0.57 3.53; C9 -0.90 -0.94 2.36; H10 -0.56 -1.88 2.80; Si(s) 1.03 0.35 -0.13; Mo(s) -0.77 -1.55 -0.02; Si(s) -1.78 0.93 -0.10; Mo(s) 0.04 2.82 -0.01"}}, "run_times": ["a search for a fragment's poses with the learned potential PET-MAD (94 atoms): 861 s on 16 vCPUs (AMD EPYC).", "a search for a step's saddles with the learned potential PET-MAD (94 atoms): 1,128 s on 16 vCPUs (AMD EPYC).", "rev-vdW-DF2 search for a saddle and its ends in our DFT code, with the learned potential PET-MAD choosing the steps (94 atoms): 571 s on 16 vCPUs (AMD EPYC).", "rev-vdW-DF2 relaxation of a slab in our DFT code (84 atoms): 23 s on 16 vCPUs (AMD EPYC).", "rev-vdW-DF2 single point on a slab in our DFT code, with a search for lower electronic states, 3 runs (84 to 94 atoms): 23 to 404 s each on 16 vCPUs (AMD EPYC).", "r²SCAN+rVV10 single point on a slab in our DFT code, with a search for lower electronic states, 2 runs (84 to 94 atoms): 89 to 208 s each on 16 vCPUs (AMD EPYC).", "optB88-vdW single point on a slab in our DFT code, with a search for lower electronic states, 2 runs (84 to 94 atoms): 34 to 51 s each on 16 vCPUs (AMD EPYC).", "RPBE single point on a slab in our DFT code, with a search for lower electronic states, 2 runs (84 to 94 atoms): 37 to 49 s each on 16 vCPUs (AMD EPYC).", "searches for saddles and their ends with a learned potential, and not DFT (94 atoms): 17 s on one shared H100.", "rev-vdW-DF2 force constants of an adsorbate by finite differences in our DFT code, 2 runs (94 atoms): 555 to 759 s each on 16 vCPUs (Intel Xeon)."]}